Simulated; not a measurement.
{"formula": "MgAlO(PO4)", "space_group": "P2_1/c", "property": "Seebeck coefficient against doping and temperature", "of": {"carriers": "electrons"}, "method": {"name": "Boltzmann equation at a constant relaxation time, on r²SCAN's bands with spin–orbit coupling", "program": "The DFT code and BoltzTraP2 26.3.1", "known_error": "In our only tests with gaps over 1 eV in r²SCAN, on three oxides and TiCoSb, whose gaps reach 2.2 eV, it fell short of all 14 measured coefficients, typically by a third. Our checks add no k-points between the lines that a note describes, so a value can occasionally be off by several times what they show, above all where many bands cross near an edge, as in a supercell."}, "notes": ["Each mass is that of one parabolic band with as many electrons and the same conductivity or Seebeck coefficient.", "The values without an axis are for grains of all orientations side by side. In so low a symmetry the axes are the conductivity's principal ones, which are found anew at each doping and temperature.", "While one sign of carrier conducts, the coefficient depends on how the relaxation time changes with energy, and not on its length. The second set of values has scattering in proportion to the density of states, which in doped crystals missed measurements by more, nearly always falling short, and sometimes had the wrong sign.", "The highest power factor is sought among the dopings of 10¹⁷ to 10²¹ per cm³ that give the coefficient the carriers' own sign, and leave the Fermi level within 0.5 eV of the gap.", "Doping only moves the Fermi level in the static crystal's bands, which is crude at 10²¹ per cm³. Phonon drag and polarons are left out, and whether the crystal can be so doped or so heated isn't calculated.", "The remaining notes are on the crystal's structure and ground state.", "The gap in r²SCAN is typically 20 to 30% too narrow, by our tests."], "values": {"net_doping_per_cm3": [1e+18, 1e+19, 1e+20, 1e+21], "seebeck_coefficient_microvolt_per_K": {"300 K": [-403, -212, -68, null], "600 K": [-493, -297, -123, null], "900 K": [-546, -349, -165, null]}, "seebeck_coefficient_with_scattering_by_density_of_states_microvolt_per_K": {"300 K": [-359, -172, -44, null], "600 K": [-447, -252, -88, null], "900 K": [-498, -302, -124, null]}, "seebeck_coefficient_by_axis_microvolt_per_K": {"best conducting": {"300 K": [null, null, -68, null], "600 K": [null, -297, -123, null], "900 K": [-546, -349, -165, null]}, "second": {"300 K": [-403, -212, -67, null], "600 K": [-493, -297, -123, null], "900 K": [-546, -349, -166, null]}, "third": {"300 K": [-403, -212, -68, null], "600 K": [-493, -297, -123, null], "900 K": [-546, -349, -165, null]}}, "conductivity_over_relaxation_time_1e18_per_ohm_m_s": {"300 K": [0.056, 0.56, 5.4, null], "600 K": [0.055, 0.55, 5.4, null], "900 K": [0.054, 0.54, 5.3, null]}, "conductivity_over_relaxation_time_by_axis_1e18_per_ohm_m_s": {"best conducting": {"300 K": [null, null, 5.5, null], "600 K": [null, 0.55, 5.4, null], "900 K": [0.054, 0.54, 5.3, null]}, "second": {"300 K": [0.057, 0.56, 5.5, null], "600 K": [0.055, 0.55, 5.4, null], "900 K": [0.054, 0.54, 5.3, null]}, "third": {"300 K": [0.056, 0.55, 5.4, null], "600 K": [0.054, 0.54, 5.3, null], "900 K": [0.053, 0.53, 5.2, null]}}, "fermi_level_above_the_conduction_band_bottom_eV": {"300 K": [-0.05, 0.01, 0.15, null], "600 K": [-0.17, -0.04, 0.14, null], "900 K": [-0.3, -0.11, 0.11, null]}, "conductivity_mass_in_electron_masses": {"300 K": [0.5, 0.5, 0.52, null], "600 K": [0.51, 0.51, 0.53, null], "900 K": [0.52, 0.52, 0.53, null]}, "seebeck_mass_in_electron_masses": {"300 K": [0.49, 0.49, 0.5, null], "600 K": [0.5, 0.5, 0.5, null], "900 K": [0.5, 0.5, 0.51, null]}, "highest_power_factor_over_relaxation_time_1e10_W_per_m_K2_s": {"300 K": 2.9, "600 K": 8.2, "900 K": 15}, "doping_at_that_power_factor_per_cm3": {"300 K": 3e+19, "600 K": 9e+19, "900 K": 2e+20}, "seebeck_coefficient_at_that_power_factor_microvolt_per_K": {"300 K": -132, "600 K": -131, "900 K": -132}, "gap_of_these_bands_eV": 5.88}, "structure": {"cell": {"a": 7.111, "b": 10.342, "c": 5.454, "beta": 98.51}, "sites": [["Mg", "4e", 0.0154, 0.1421, 0.1162], ["Al", "4e", 0.36, 0.1747, 0.5573], ["P", "4e", 0.2188, 0.5983, 0.9327], ["O", "4e", 0.0857, 0.6846, 0.0599], ["O", "4e", 0.1107, 0.5457, 0.688], ["O", "4e", 0.2688, 0.2191, 0.2554], ["O", "4e", 0.2853, 0.015, 0.6069], ["O", "4e", 0.3914, 0.6768, 0.8819]], "relaxed_in": "r²SCAN", "starting_structure": "a calculated one from the Materials Project"}, "ground_state": {"method": "r²SCAN", "program": "dft", "energy_above_hull_meV_per_atom": 0, "magnetic_order": "none"}, "notes_on_the_results": {"notes": ["The bands have a gap of 5.88 eV, against a gap of 5.88 eV without spin–orbit coupling.", "Within 0.3 eV of their bottom, the conduction bands have minima at Γ (one valley).", "The sums count the calculated bands' states within 1.2 eV of the band edges, with BoltzTraP2's limit on the Fermi function's argument (fd._FD_XMAX) set to 60. For the second set, our script finds the mean squared velocity at each energy in bins of 0.005 meV, on up to eight randomly shifted k-meshes.", "BoltzTraP2 interpolated the bands from 389 k-points that symmetry leaves distinct, and misses further points near the edges by about 1 meV. The crystal's lattice planes lie up to 10.3 Å apart, so each k-point near a band edge was put on a line of 12 across the zone, at right angles to those planes. As a check, the sums were repeated with lines of half as many, and with a Fourier series that is smoother from one line to the next, each time with other random shifts. That changes the given tables of Seebeck coefficients and conductivities by 5% or less, with a coefficient's size taken as at least 86 μV/K and at most 500. Any that it changes by over 5%, or doesn't give, is null, as is an axis's coefficient wherever its conductivity is. So is any mass or power factor that rests on one, or itself changes by over 10%, or whose best doping isn't settled.", "A Seebeck coefficient is also null where the Fermi level would lie over 0.5 eV beyond the gap, which wasn't calculated."]}, "run_times": {"this_property": ["r²SCAN+SOC single point with band energies, 3 runs (32 atoms, 36 k-points): from 25 s (bands at 42 k-points) to 69 s (bands at 38 k-points) on 16 vCPUs, summing to 2.5 min.", "r²SCAN+SOC single point with band energies, 2 runs (32 atoms, 36 k-points, bands at 118 k-points): 4.5 to 5.7 min each on 16 vCPUs (Intel Xeon).", "BoltzTraP2, band interpolation and Boltzmann transport, 3 runs (32 atoms, 18 bands): from 24 s (389 irreducible k-points) to 29 s (263 irreducible k-points) on 4 vCPUs (AMD EPYC), summing to 81 s.", "BoltzTraP2, band interpolation and search for valleys (32 atoms, 18 bands, 159 irreducible k-points): 4 s on 4 vCPUs (AMD EPYC).", "Together these used 3.5 vCPU-hours."]}}